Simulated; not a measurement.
{"film": "amorphous In–Ga–Zn oxide (In:Ga:Zn = 2:1:2)", "defect": "one H in an oxygen vacancy", "method": "Plane-wave PAW DFT in VASP 6.6.1, with the potentials In_d, Ga_d_GW, Zn, O and H, at 450 eV, in a periodic amorphous cell of about 72 metal atoms, made self-consistent at the one k-point (¼, ¼, ¼). Each run begins with a rough one in PBEsol, which in a charged cell gives a BRMIX warning, as it starts from neutral atoms. Every run is a single point at a structure that r²SCAN relaxed in our DFT code, in a cell that a learned potential had quenched. A defect's structure is a minimum from a search about one site. It needn't be the lowest there, nor its charge the stable one. The cell has one defect for about 100 O, and a uniform background cancels any charge. Its O are matched to the perfect film's by the least movement, which also names any vacant site, and a distance from the defect is from the nearest of that site and its H. r²SCAN and LAK are meta-GGAs, and HSE06 is a screened hybrid. A quadrupole coupling, as NMR sees it, is C_Q = eQV_zz/h, where V_zz is the largest principal value in size of the electric field gradient at the nucleus, with the atoms at rest and no spin. η is that tensor's asymmetry, from 0 to 1, and near 1 the sign of C_Q means little. Q is 2.85783 for ²H, −25.58 for ¹⁷O, 772 for ¹¹⁵In, 107 for ⁷¹Ga and 122 for ⁶⁷Zn, in mb (Pyykkö, Mol. Phys. 116, 1328, 2018), the last good to 8%. The cores are frozen, so their polarisation is left out. The atoms described are any H, any hydroxyl's O, the nearest metal to any H on metal and, where electrons are trapped, the nearby metal or pair of metals whose spheres gain most s electrons in r²SCAN. Beside an H, those must also match the metals that hold the electrons in our DFT code. If that leaves no O or no metal, the most changed one is added, which is that within 4 Å whose 1s level the defect moves most, up or down. In, Ga and Zn count as bonded to O within 2.65, 2.35 and 2.5 Å, and to H within 2.45, 2.2 and 2.25, and H to O within 1.3.", "film's_making": "The film is modelled by 7 cubic, periodic and stoichiometric cells of 161 atoms, with no surface and no hydrogen of their own. A learned potential cooled each from a melt, at 10 K/ps from 1,900 to 700 K, at no pressure. 1 more of this film's cells was dropped for beginning to crystallise. r²SCAN relaxed the cells to zero pressure, though a cube keeps a shear stress of about 1 GPa, and aged them: it put a vacancy (neutral, and +2) or a proton at each O, or a hydride beside each metal atom, relaxed, undid that and relaxed again, and kept any form that was over 0.04 eV lower with no O–O or metal–metal bond. A wider search can still find lower ones. A sputtered or ALD film isn't made so, and its structure may differ.", "known_errors": "Against PySCF's r²SCAN with all electrons in 11 small molecules, the gradients at In, Ga and Zn were on average 10 to 12% too small with the usual potentials, and 2 to 4% with semicore ones, which free the next s and p shells. With either they were about 4% too small at O, and 3% too large at H. In four cells of amorphous InGaZnO₄, semicore potentials raised In's by 10%, Ga's by 9% and Zn's by 4%. No value here is corrected for that. In five defects' cells with the usual potentials, a cutoff of 600 eV or four k-points moved an element's in r²SCAN by under 1% on average. No larger cell was tried, and no second code has repeated a film.", "lab_check": "Against seven measured couplings of Zn, Ga and O in crystalline oxides and hydroxides, r²SCAN's median miss was 20%, which misses our bar of 15%, LAK's 20% and HSE06's 18%. r²SCAN's were 20 to 26% too small at three Ga, 43% at the one Zn, and up to 17% too large at three O. With semicore potentials, which we tried afterwards, its median miss was 18%. We found none at In or H, or in a film.", "series": "Quadrupole couplings: single H atoms in oxygen vacancies in amorphous In–Ga–Zn oxide (In:Ga:Zn = 2:1:2)", "cell": {"name": "cell 7, site 105", "atoms_with_no_defect": "In28 Ga14 Zn28 O91", "side_Å": 12.69, "film's_density_g/cm³": 6.03}, "charge": "+1", "hydrogen_is": "H on metal", "metals_about_the_vacant_site_in_the_perfect_film": "In2Zn", "atoms_within_4_Å_of_the_defect_or_described_below,_by_their_numbers_in_this_cell,_xyz_in_Å": "the vacant site: 0.32 0.71 -0.01; H 160: 0.00 0.00 0.00; In 3: -1.08 -0.04 -1.38; O 145: 1.77 2.57 -0.27; Zn 42: -1.18 0.73 1.94; Zn 54: 0.01 3.19 -0.74; O 157: 2.30 -1.23 0.48; O 102: -1.52 2.07 -1.37; In 0: 3.02 0.82 -0.37; O 153: -2.65 0.27 0.82; O 84: 0.53 -1.88 -1.99; Zn 45: 1.06 -1.60 2.08; O 151: 0.14 -0.17 2.88; Ga 39: 1.43 -2.79 -0.60; O 144: 0.32 -3.06 0.95; O 80: -0.13 0.32 -3.34; O 127: -1.45 2.55 2.20; O 123: 2.79 0.36 -2.37; Ga 36: 1.44 -0.63 -3.06; O 154: -3.02 -0.64 -1.81; Ga 29: -3.25 -1.42 1.19; O 111: -2.61 -2.77 0.06; O 125: 3.70 1.81 1.44; Ga 33: 2.80 3.46 1.13; Zn 59: -0.34 4.07 1.83; In 23: -3.45 1.80 -0.49", "nuclei": [{"nucleus": "²H of atom 160", "is": "an H on metal", "neighbours_(and_how_many_O_each_metal_has)": "In at 1.76 Å (4 O); nearest O at 2.65 and 2.79 Å", "C_Q_MHz": {"r²SCAN": 0.053, "LAK": 0.055, "HSE06": 0.054}, "η": {"r²SCAN": 0.12, "LAK": 0.13, "HSE06": 0.12}}, {"nucleus": "¹⁷O of atom 127", "is": "the most changed O within 4 Å", "neighbours_(and_how_many_O_each_metal_has)": "Ga at 1.85 Å (4 O), Zn at 1.86 Å (3 O), Zn at 1.92 Å (4 O)", "from_the_defect_Å": 3.38, "in_the_perfect_film": "Ga at 1.90 Å (4 O), Zn at 1.96 Å (4 O), Zn at 2.02 Å (4 O), In at 2.42 Å (5 O)", "moved_from_there_Å": 0.37, "in_the_perfect_film_in_r²SCAN": {"C_Q_MHz": -1.76, "η": 0.53}, "C_Q_MHz": {"r²SCAN": 4.46, "LAK": 4.1, "HSE06": 4.68}, "η": {"r²SCAN": 0.34, "LAK": 0.37, "HSE06": 0.34}}, {"nucleus": "¹¹⁵In of atom 3", "is": "the nearest metal to an H on metal", "neighbours": "O at 2.07, 2.16, 2.21 and 2.52 Å; H at 1.76 Å; nearest metal Ga at 3.08 Å", "from_the_defect_Å": 1.76, "in_the_perfect_film": "O at 2.05, 2.09, 2.15, 2.25, 2.40 and 2.48 Å; nearest metal Ga at 3.10 Å", "moved_from_there_Å": 0.04, "in_the_perfect_film_in_r²SCAN": {"C_Q_MHz": -308, "η": 0.21}, "C_Q_MHz": {"r²SCAN": -388, "LAK": -383, "HSE06": -408}, "η": {"r²SCAN": 0.15, "LAK": 0.16, "HSE06": 0.16}}], "other_atoms_within_4_Å": {"columns": "the atom (and its neighbours), its distance from the defect in Å, C_Q in MHz in the perfect film in r²SCAN, the same here in r²SCAN, LAK and HSE06, and η here in r²SCAN", "rows": ["O 145 (InGaZn, was In2GaZn) 2.38 -2.19 4.37 3.99 4.63 0.60", "Zn 42 (3 O, was 4 O) 2.38 18.8 54.5 55.2 55.1 0.23", "Zn 54 (4 O) 2.61 -18.6 -17.6 -17.9 -18.4 0.87", "O 157 (InGa2Zn) 2.65 -1.93 2.08 1.97 2.22 0.49", "O 102 (In2Zn2) 2.66 -1.71 2.73 2.58 2.86 0.72", "In 0 (6 O, was 5 O) 2.73 127 301 297 315 0.51", "O 153 (InGaZn, was In2GaZn) 2.79 -3.16 4.81 4.44 5.00 0.66", "O 84 (In2Ga2) 2.79 1.93 2.90 2.75 3.01 0.17", "Zn 45 (4 O) 2.83 -19.3 -23.3 -23.5 -24.4 0.50", "O 151 (InZn2) 2.89 5.00 5.27 4.79 5.50 0.27", "Ga 39 (5 O) 3.19 -18.4 20.9 21.1 21.7 0.92", "O 144 (Ga2Zn2) 3.22 1.66 1.74 1.80 1.73 0.26", "O 80 (InGaZn2) 3.36 1.65 1.93 1.85 2.01 0.26", "O 123 (In2Ga) 3.43 5.66 5.24 4.78 5.53 0.43", "Ga 36 (4 O) 3.44 15.2 14.5 14.5 15.1 0.16", "O 154 (InZn2) 3.58 5.08 -4.38 -4.19 -4.59 0.88", "Ga 29 (4 O) 3.74 -9.8 10.2 10.2 10.6 0.84", "O 111 (Ga2Zn) 3.81 4.87 4.98 4.62 5.20 0.92", "O 125 (In2GaZn) 3.84 2.82 -1.59 -1.46 -1.64 0.16", "Ga 33 (5 O) 3.87 -14.5 -18.5 -18.6 -19.2 0.22", "Zn 59 (4 O) 3.89 29.7 28.3 28.6 28.8 0.64", "In 23 (5 O) 3.92 316 268 265 282 0.42"]}, "run_times": ["r²SCAN ground state, with core levels and field gradients, in VASP, 2 runs (161 atoms): 511 to 686 s each on 16 vCPUs (AMD EPYC, Intel Xeon).", "LAK ground state, with core levels and field gradients, in VASP (161 atoms): 884 s on 16 vCPUs (Intel Xeon).", "HSE06 ground state, with core levels and field gradients, in VASP (161 atoms): 3,573 s on 16 vCPUs (AMD EPYC)."]}